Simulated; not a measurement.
{"material": "amorphous Hf₉₂Al₈ oxide", "nominal_atomic_percent": {"Al": 2.7, "Hf": 31.08, "O": 66.22}, "how_its_cells_were_made": "The learned potential PET-MAD-S 1.6 cooled 6 melts of about 100 atoms (starting temperature 4100 to 4500 K) at 91 to 99 K/ps, with its pressure corrected to DFT's, to 45% of their starting temperature, and then to 300 K in a few ps. VASP, in r²SCAN+rVV10 without spin, then relaxed each glass's atoms and volume at 0 K. Springs kept the hot anions from pairing. So fast a quench leaves more disorder than a real glass has, and the composition may really crystallise or unmix.", "cell": "Number 1 of 6. One cell's values scatter about the glass's.", "atoms_in_the_cell": {"Al": 2, "Hf": 31, "O": 65}, "structure": {"method": "A learned potential's quench, last relaxed in r²SCAN+rVV10 by our DFT code.", "cubic_cell_side_angstrom": 10.674, "positions_angstrom": {"Al": [[9.73, 0.19, 1.03], [2.18, 2.06, 5.31]], "Hf": [[8.12, 9.43, 3.67], [3.33, 4.94, 2.64], [6.5, 4.9, 9.97], [6.41, 10.39, 1.27], [0.93, 3.87, 8.28], [9.41, 3.23, 0.8], [4.01, 10.14, 3.47], [0.21, 0.29, 9.0], [8.98, 2.01, 3.88], [5.61, 9.53, 6.27], [7.71, 1.55, 9.05], [5.34, 2.31, 4.76], [8.48, 9.79, 7.09], [8.82, 7.6, 0.78], [4.21, 1.74, 0.34], [2.39, 9.52, 0.31], [0.26, 10.47, 5.16], [5.61, 5.57, 4.81], [2.48, 9.38, 6.93], [4.37, 2.94, 7.95], [7.65, 3.72, 6.76], [0.99, 7.8, 3.38], [0.75, 4.84, 5.04], [1.62, 2.18, 2.38], [8.7, 5.36, 3.41], [0.47, 5.68, 0.47], [3.48, 5.69, 9.94], [5.96, 7.02, 1.99], [0.13, 6.98, 8.03], [5.11, 8.49, 9.46], [7.31, 6.91, 7.04]], "O": [[7.36, 2.57, 5.05], [0.35, 10.06, 0.22], [7.67, 5.52, 5.5], [8.49, 9.64, 1.22], [2.9, 1.12, 3.81], [3.27, 3.15, 1.53], [10.14, 9.37, 3.49], [1.35, 3.32, 6.33], [1.39, 8.84, 5.06], [9.72, 3.9, 4.58], [4.86, 5.68, 0.94], [8.36, 3.39, 2.55], [2.07, 3.57, 3.93], [2.41, 0.86, 0.95], [0.41, 1.62, 4.32], [6.84, 0.33, 7.27], [5.21, 6.44, 9.06], [10.66, 5.31, 6.99], [6.4, 2.86, 8.14], [4.39, 10.04, 0.13], [7.31, 6.26, 0.47], [4.49, 6.56, 3.38], [7.4, 8.77, 5.47], [7.53, 5.29, 8.19], [10.25, 6.45, 4.22], [10.21, 1.51, 2.07], [2.0, 6.06, 3.84], [6.44, 8.5, 0.35], [8.8, 10.41, 8.94], [9.38, 1.44, 10.43], [4.99, 0.89, 2.18], [8.94, 2.52, 7.68], [10.3, 4.22, 9.89], [6.32, 1.09, 10.5], [1.01, 2.02, 8.87], [0.2, 7.52, 1.51], [5.54, 0.3, 4.78], [3.85, 9.26, 5.29], [1.87, 0.53, 6.22], [4.76, 3.91, 3.72], [2.38, 5.72, 1.02], [3.84, 1.49, 9.07], [3.85, 2.21, 6.09], [10.55, 10.04, 7.14], [8.91, 0.18, 5.21], [5.56, 4.04, 6.18], [5.54, 7.14, 6.08], [4.31, 9.42, 7.83], [0.62, 3.8, 1.57], [1.89, 9.85, 8.94], [9.36, 5.51, 1.5], [3.31, 7.79, 10.18], [8.08, 7.55, 2.76], [9.86, 7.13, 9.84], [7.7, 3.38, 10.37], [6.73, 5.54, 3.14], [7.72, 0.59, 2.86], [2.56, 9.02, 2.39], [2.95, 4.31, 8.35], [4.77, 3.79, 9.98], [9.14, 7.78, 7.14], [5.83, 9.05, 2.83], [1.41, 5.86, 9.31], [6.76, 8.57, 8.05], [1.79, 7.59, 7.3]]}}, "density": {"method": "The volume that VASP's r²SCAN+rVV10 gave after the learned potential's quench.", "known_error": "It was 4% from the measured density (root mean square) in 45 oxide glasses and dense films.", "g_per_cm3": 9.05}, "thermal_conductivity": {"method": "Calculated by the harmonic theory of Allen and Feldman, in r²SCAN+rVV10 without spin, by our plane-wave PAW DFT code. That relaxed the cell's atoms again at its volume, to 0.003 eV/Å, and found its force constants by perturbation theory, at 500 eV and Γ. They were interpolated to 4×4×4 wavevectors, with the long-ranged forces of the Born charges. A mode's diffusivity sums its couplings to the others by the heat flux, and we gave that sum's delta function a Gaussian's standard deviation of 1.2 meV, which is four spacings of the lower half of the modes. The modes have Bose–Einstein statistics, and the structure is frozen at every temperature. Anharmonicity, the long free paths of sound waves, any electrons' heat and a film's interfaces are left out.", "known_error": "It usually reads low, and it failed its check on films. For about 55 bulk oxide glasses at room temperature, it gave a median 0.8 of the measured value, and 0.65 to 1.1 for eight in ten. About a quarter of those were measured as diffusivities, which we multiplied by our own heat capacities. For 19 oxide and nitride films the median was 0.8 too, but that range was 0.5 to 1.6, and it predicted the changes between one laboratory's films no better than assuming none. In–Zn and In–Ga–Zn oxides read 0.45 to 0.75, and no oxide of Hf or Zr could be checked. Other temperatures are nearly unchecked, and the cold values can be much lower still, as Si₃N₄'s was at 100 K.", "at_300_k_w_per_m_k": 0.789, "along_x_y_and_z_at_300_k_w_per_m_k": [0.846, 0.76, 0.76], "by_temperature_w_per_m_k": {"100 K": 0.38, "150 K": 0.527, "200 K": 0.642, "250 K": 0.727, "300 K": 0.789, "400 K": 0.867, "500 K": 0.911, "600 K": 0.937}}, "dielectric_response": {"method": "Perturbation theory in r²SCAN+rVV10 by our DFT code, on a shifted 2×2×2 mesh, with the ions' part from the harmonic modes at Γ. One soft mode can dominate that part in a cell.", "known_error": "These weren't themselves checked against measurements. In 356 oxide cells both constants were a median 2% above those of a method in VASP, whose static constant erred by about 25% against measured oxides. That one was 1.6 to 1.8 times too high for five of nine films with much La or Zr, and only 0.4 to 0.6 of the four highest measured constants, those of Nb₂O₅, SrTa₂O₆, LaLuO₃ and a bismuth borate.", "electronic_dielectric_constant": 4.23, "static_dielectric_constant": 19.8, "mean_born_charges_e": {"Al": 3.16, "Hf": 4.9, "O": -2.43}}, "run_times": ["r²SCAN+rVV10 relaxation, perturbation theory with a field and Allen–Feldman sums in our DFT code (98 atoms): 786 s on 16 vCPUs (AMD EPYC)."]}